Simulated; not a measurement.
{"material": "amorphous SiO₂/largely crystalline HfO₂ with an oxide layer of 50% Mo and 50% P", "family": "dipole layers between amorphous silica and largely crystalline hafnia", "design": {"dopant": "Mo", "codopant": "P", "share": 50}, "added_cations_1e14_per_cm2": {"Mo": 3.63, "P": 3.63}, "method": "Learned potentials made this structure. NEP89 quenched the two films, and PET-MAD relaxed them, and then, with every mass set to 25 u, melted the middle of the stack at 5000 K, held it at 3200 K for 4.5 ps, cooled it to 1400 K in 9 ps and then to 100 K, and relaxed it. r²SCAN at 500 eV (PAW, Γ point, dipole correction) then relaxed it for up to 12 steps, towards 0.12 eV/Å. Atoms tagged 0 stayed where the potentials put them, and those tagged 2 moved as one body. The undoped stacks' and crystalline oxides' values were calculated beforehand in the DFT code, with the same PAW files. A threshold shift is the vacuum step of a blank, which is the same stack with a layer of HfO₂, less this stack's. In trials with P alone, no chain of bonds joined the silica to the hafnia in 3 of 16 cells. The shift of such a cell is that of two separate faces with the oxide between them, and not of a bonded gate stack.", "check_against_measurements": "This method missed its check: for six elements, differences between mean shifts were 0.32 V off, where 0.25 was allowed and predicting no change gives 0.44. That supports a large change's direction, and not its size. The other quantities are unchecked. No measured shift was compared for Mo. No measured shift was compared for P.", "limits": "There is no silicon channel, gate metal or fixed charge, and the layer was put at the interface by hand. The potentials have no explicit long-range electrostatics. PET-MAD's energies favour large dipoles more than r²SCAN's do, so it probably exaggerates differences between layers. The slab's free faces can set its gap. The melt's height is fixed by an assumed volume for each oxide, which the added thickness mostly repeats.", "note": "This is one small glass. Its step scatters from glass to glass by 0.6 to 1.2 V, depending on the layer, so only the mean of many is a prediction. A state's shares are as the DFT code divides it among the atoms, and another division would give other shares.", "zero_of_the_shifts": "The blank only adds HfO₂ to HfO₂, which should shift nothing, yet its vacuum step lies 0.26 ± 0.05 V from that of the stack with no layer, for an unknown cause. So the zero of these shifts is unsure by about that much, and those from the blank were mostly more negative than the measured ones.", "threshold_shift_of_all_cells_V": {"mean": -0.335, "standard_error": 0.084, "cells": 124, "mean_from_the_stack_with_no_layer": -0.061}, "r2SCAN": {"vacuum_step_hafnia_less_silica_eV": -1.159, "slab_gap_eV": 2.06, "highest_filled_state_shares": {"Si": 0.0, "O": 0.94, "Hf": 0.01, "P": 0.04, "Mo": 0.01}, "lowest_empty_state_shares": {"Si": 0.01, "O": 0.38, "Hf": 0.03, "P": 0.0, "Mo": 0.57}, "threshold_shift_V": -0.758, "largest_force_left_eV_per_angstrom": 0.207, "dopants": {"Mo": {"effective_coordination_number": 4.39, "oxygen_bond_angstrom": 1.813, "share_of_its_oxygens_on_Si": 0.21, "share_of_its_oxygens_on_Hf": 0.58}, "P": {"effective_coordination_number": 3.89, "oxygen_bond_angstrom": 1.541, "share_of_its_oxygens_on_Si": 0.06, "share_of_its_oxygens_on_Hf": 0.62}}, "Si_O_Si_bridges": 45, "oxygens_on_one_Si": 6, "O_O_bonds": 0}, "structure_from_the_learned_potentials": {"cell_angstrom": [10.5, 10.5, 30.0], "elements": "Si Si O O Si O Si O O O O O Si O O O Si O O O O Si O O Si O O O O O Si O O O O O O Si O O Si O O O Si O O O O O O Si O Si O O O Si O Si Si O Si Si Si Si Si O Si O Si O O O O Hf O Hf O O Hf O O Hf Hf Hf O Hf Hf O Hf O O O O O O O O Hf Hf O O O Hf Hf O Hf O O O O O Hf O O Hf Hf O O O Hf O O O O O Hf O O O Hf Hf O O O O Hf Hf Hf O O O O O P O O O O O O O O O Mo O P O O O O O O P O O O O O Mo Mo Mo P", "tags": "111011001010100101001111001110011000111011100111001000000111101000000110222122221111121121111222212122212212221121122211112111211122212211212121111111111111111111111111111111", "positions_angstrom": [[8.151, 5.773, 12.6], [9.176, 3.444, 11.158], [9.729, 7.625, 9.691], [8.092, 8.083, 7.531], [0.151, 2.597, 8.823], [4.557, 5.977, 14.806], [3.524, 4.917, 7.557], [3.116, 3.634, 6.612], [1.405, 9.347, 9.754], [4.098, 6.416, 5.065], [4.124, 3.317, 11.139], [0.769, 2.7, 5.636], [1.329, 8.276, 13.181], [2.774, 8.664, 6.035], [2.64, 6.227, 7.198], [7.729, 1.245, 9.352], [5.498, 5.743, 5.697], [10.452, 3.601, 10.111], [1.29, 6.825, 5.109], [4.812, 10.078, 5.629], [3.874, 8.606, 10.331], [4.222, 4.744, 10.375], [9.699, 1.388, 16.454], [3.248, 0.738, 10.371], [6.309, 0.128, 5.823], [5.06, 5.32, 7.204], [5.242, 7.486, 12.504], [9.126, 4.486, 12.4], [3.301, 4.535, 9.074], [6.863, 2.955, 7.266], [2.055, 2.389, 6.592], [5.322, 1.941, 9.313], [2.784, 7.999, 12.634], [10.346, 6.828, 7.45], [1.585, 2.335, 8.15], [8.13, 5.674, 8.544], [10.28, 1.126, 9.318], [8.993, 0.864, 10.253], [5.133, 1.11, 12.074], [6.619, 6.899, 5.641], [10.495, 8.822, 10.461], [8.962, 6.872, 13.502], [5.709, 5.176, 9.873], [3.594, 10.123, 8.064], [2.75, 7.057, 5.804], [9.051, 1.877, 11.533], [7.743, 6.275, 11.109], [6.948, 0.376, 16.646], [6.418, 1.572, 5.064], [9.166, 7.465, 5.209], [9.262, 9.858, 10.713], [3.431, 10.082, 6.458], [10.021, 4.987, 5.699], [7.791, 7.989, 5.924], [2.642, 0.963, 6.094], [6.151, 4.342, 5.09], [6.517, 0.387, 7.408], [3.904, 7.552, 11.588], [8.544, 6.016, 16.037], [2.997, 9.816, 9.6], [4.468, 1.774, 10.711], [9.66, 3.036, 7.619], [7.311, 5.252, 9.905], [9.029, 7.041, 8.37], [10.364, 6.546, 5.839], [6.956, 3.012, 5.633], [6.589, 1.735, 8.294], [8.534, 3.008, 5.237], [9.867, 3.431, 6.044], [1.948, 1.874, 18.096], [5.728, 6.774, 13.881], [7.341, 9.453, 5.371], [6.038, 7.428, 24.93], [8.431, 9.177, 22.923], [3.231, 0.428, 24.877], [5.449, 4.031, 19.541], [5.71, 2.178, 23.119], [9.848, 0.424, 23.408], [6.038, 0.429, 24.93], [3.181, 9.179, 22.92], [3.001, 5.86, 20.744], [6.876, 1.017, 20.619], [4.372, 5.827, 19.146], [3.592, 0.763, 18.643], [8.5, 5.492, 20.788], [7.182, 9.177, 24.507], [1.772, 7.301, 21.434], [8.635, 2.22, 20.724], [4.596, 7.428, 23.403], [6.698, 8.155, 17.605], [2.4, 9.046, 21.036], [0.919, 7.148, 14.295], [6.994, 6.39, 19.495], [5.71, 5.677, 23.118], [3.18, 2.179, 22.921], [0.789, 0.425, 24.933], [3.18, 5.681, 22.921], [6.784, 5.609, 13.46], [8.479, 3.929, 24.882], [5.558, 9.409, 15.934], [1.934, 5.675, 24.508], [6.038, 3.929, 24.932], [0.459, 9.177, 23.12], [1.515, 9.518, 16.716], [7.183, 5.677, 24.508], [1.934, 2.176, 24.508], [2.183, 1.328, 20.382], [7.183, 2.177, 24.508], [0.788, 3.926, 24.936], [3.229, 3.928, 24.876], [2.761, 5.034, 16.899], [4.288, 7.536, 21.038], [8.43, 2.179, 22.924], [8.223, 6.884, 17.866], [9.27, 8.634, 15.667], [3.23, 7.428, 24.879], [9.846, 7.426, 23.408], [4.597, 3.929, 23.404], [4.713, 2.344, 18.958], [0.343, 6.746, 16.858], [9.634, 3.925, 21.308], [5.371, 7.685, 19.164], [0.458, 5.676, 23.121], [5.747, 0.067, 14.287], [9.415, 5.383, 18.892], [9.337, 7.322, 21.251], [0.458, 2.176, 23.123], [1.065, 8.3, 18.278], [9.474, 8.174, 18.623], [9.498, 0.465, 21.345], [0.79, 7.426, 24.933], [1.935, 9.175, 24.507], [9.846, 3.926, 23.409], [10.171, 2.802, 14.378], [8.48, 7.428, 24.883], [8.48, 0.426, 24.881], [4.336, 4.258, 21.163], [9.092, 9.175, 20.531], [4.598, 0.429, 23.405], [0.756, 5.034, 18.006], [5.709, 9.179, 23.117], [0.61, 9.284, 20.054], [8.43, 5.68, 22.923], [10.355, 2.154, 19.499], [5.622, 4.784, 17.261], [1.383, 2.289, 19.477], [3.611, 6.012, 11.162], [4.332, 7.488, 17.216], [3.65, 8.993, 15.083], [0.379, 3.57, 16.688], [5.426, 10.101, 18.923], [3.455, 0.876, 13.996], [6.286, 7.879, 14.901], [7.827, 3.782, 10.299], [2.966, 9.149, 19.095], [4.312, 5.769, 16.62], [6.769, 8.998, 20.525], [4.962, 1.269, 13.671], [8.65, 10.494, 18.841], [1.669, 3.854, 19.615], [1.493, 1.516, 15.589], [3.947, 0.259, 16.725], [1.754, 6.504, 19.013], [4.641, 0.026, 21.159], [0.231, 2.406, 15.662], [1.308, 9.692, 13.997], [0.329, 8.268, 11.938], [7.797, 2.515, 18.435], [5.304, 2.608, 14.151], [7.179, 3.876, 20.583], [8.267, 1.092, 17.548], [2.481, 10.32, 15.316], [9.742, 7.098, 15.17], [5.964, 10.34, 20.372]]}, "structure_after_r2SCAN": {"cell_angstrom": [10.5, 10.5, 30.0], "elements": "Si Si O O Si O Si O O O O O Si O O O Si O O O O Si O O Si O O O O O Si O O O O O O Si O O Si O O O Si O O O O O O Si O Si O O O Si O Si Si O Si Si Si Si Si O Si O Si O O O O Hf O Hf O O Hf O O Hf Hf Hf O Hf Hf O Hf O O O O O O O O Hf Hf O O O Hf Hf O Hf O O O O O Hf O O Hf Hf O O O Hf O O O O O Hf O O O Hf Hf O O O O Hf Hf Hf O O O O O P O O O O O O O O O Mo O P O O O O O O P O O O O O Mo Mo Mo P", "tags": "111011001010100101001111001110011000111011100111001000000111101000000110222122221111121121111222212122212212221121122211112111211122212211212121111111111111111111111111111111", "positions_angstrom": [[8.267, 5.786, 12.544], [9.2, 3.399, 11.149], [9.769, 7.61, 9.693], [8.092, 8.083, 7.531], [0.148, 2.579, 8.813], [4.776, 6.384, 14.748], [3.524, 4.917, 7.557], [3.116, 3.634, 6.612], [1.433, 9.36, 9.676], [4.098, 6.416, 5.065], [4.08, 3.289, 11.097], [0.769, 2.7, 5.636], [1.576, 8.506, 13.077], [2.774, 8.664, 6.035], [2.64, 6.227, 7.198], [7.654, 1.212, 9.412], [5.498, 5.743, 5.697], [10.484, 3.557, 10.12], [1.29, 6.825, 5.109], [4.812, 10.078, 5.629], [3.942, 8.558, 10.191], [4.237, 4.733, 10.376], [9.96, 1.968, 16.047], [3.292, 0.688, 10.39], [6.309, 0.128, 5.823], [5.06, 5.32, 7.204], [5.456, 7.594, 12.321], [9.128, 4.435, 12.383], [3.286, 4.595, 9.086], [6.863, 2.955, 7.266], [2.055, 2.389, 6.592], [5.254, 1.998, 9.186], [3.017, 8.152, 12.555], [10.346, 6.828, 7.45], [1.585, 2.335, 8.15], [8.13, 5.674, 8.544], [10.217, 1.107, 9.26], [8.968, 0.834, 10.244], [5.388, 1.17, 11.843], [6.619, 6.899, 5.641], [10.541, 8.838, 10.416], [9.236, 6.889, 13.277], [5.734, 5.105, 9.866], [3.594, 10.123, 8.064], [2.75, 7.057, 5.804], [9.071, 1.835, 11.531], [7.787, 6.236, 11.066], [7.274, 0.85, 16.361], [6.418, 1.572, 5.064], [9.166, 7.465, 5.209], [9.275, 9.83, 10.681], [3.431, 10.082, 6.458], [10.021, 4.987, 5.699], [7.791, 7.989, 5.924], [2.642, 0.963, 6.094], [6.151, 4.342, 5.09], [6.517, 0.387, 7.408], [4.06, 7.579, 11.495], [8.995, 6.088, 15.9], [3.03, 9.794, 9.571], [4.488, 1.783, 10.613], [9.66, 3.036, 7.619], [7.332, 5.202, 9.888], [9.029, 7.041, 8.37], [10.364, 6.546, 5.839], [6.956, 3.012, 5.633], [6.589, 1.735, 8.294], [8.534, 3.008, 5.237], [9.867, 3.431, 6.044], [2.243, 2.151, 17.885], [5.96, 7.034, 13.759], [7.341, 9.453, 5.371], [6.457, 8.064, 24.645], [8.85, 9.813, 22.637], [3.65, 1.063, 24.592], [5.812, 4.511, 19.269], [6.128, 2.814, 22.834], [10.266, 1.06, 23.123], [6.457, 1.064, 24.645], [3.6, 9.815, 22.635], [3.488, 6.585, 20.508], [7.242, 1.594, 20.314], [4.8, 6.386, 18.815], [3.985, 1.204, 18.3], [8.882, 6.099, 20.523], [7.601, 9.813, 24.222], [2.32, 8.087, 21.125], [8.996, 2.83, 20.46], [5.015, 8.064, 23.118], [7.157, 8.659, 17.305], [2.638, 9.947, 20.797], [1.204, 7.393, 14.217], [7.471, 6.989, 19.212], [6.128, 6.313, 22.833], [3.599, 2.815, 22.636], [1.208, 1.06, 24.648], [3.599, 6.317, 22.636], [6.962, 5.784, 13.493], [8.898, 4.565, 24.597], [5.934, 9.729, 15.746], [2.353, 6.311, 24.223], [6.457, 4.565, 24.646], [0.878, 9.812, 22.835], [1.916, 9.854, 16.51], [7.602, 6.313, 24.223], [2.352, 2.812, 24.223], [2.413, 1.733, 20.219], [7.602, 2.813, 24.223], [1.207, 4.562, 24.651], [3.648, 4.564, 24.591], [3.103, 5.523, 16.807], [4.942, 7.989, 20.802], [8.849, 2.815, 22.638], [8.719, 7.397, 17.548], [9.368, 8.709, 15.466], [3.649, 8.064, 24.594], [10.265, 8.061, 23.123], [5.016, 4.565, 23.119], [5.027, 2.825, 18.725], [0.592, 7.172, 16.75], [10.018, 4.515, 21.029], [5.871, 8.23, 18.929], [0.877, 6.312, 22.836], [6.111, 0.295, 14.047], [9.794, 5.889, 18.687], [9.759, 7.933, 20.984], [0.877, 2.812, 22.838], [1.417, 8.749, 18.116], [9.852, 8.708, 18.404], [9.855, 1.073, 21.074], [1.209, 8.062, 24.648], [2.354, 9.81, 24.222], [10.265, 4.561, 23.124], [10.825, 3.433, 14.122], [8.898, 8.064, 24.598], [8.898, 1.062, 24.596], [4.734, 4.864, 20.877], [9.425, 9.777, 20.268], [5.017, 1.065, 23.12], [1.117, 5.463, 17.84], [6.127, 9.814, 22.832], [0.906, 9.902, 19.767], [8.849, 6.316, 22.638], [10.652, 2.641, 19.192], [5.971, 5.179, 17.066], [1.688, 2.682, 19.226], [3.716, 6.016, 11.21], [4.776, 8.059, 17.004], [3.998, 9.339, 14.844], [0.849, 3.969, 16.52], [5.821, 10.577, 18.664], [3.831, 1.226, 13.809], [6.598, 8.184, 14.666], [7.873, 3.738, 10.258], [3.31, 9.726, 18.926], [4.657, 6.251, 16.578], [7.18, 9.589, 20.288], [5.351, 1.484, 13.41], [9.004, 11.026, 18.506], [2.034, 4.204, 19.326], [1.823, 1.836, 15.383], [4.355, 0.643, 16.454], [2.12, 6.953, 18.848], [5.022, 0.619, 20.87], [0.674, 2.874, 15.426], [1.617, 9.97, 13.794], [0.503, 8.411, 11.902], [8.083, 3.04, 18.11], [5.827, 2.821, 13.749], [7.553, 4.458, 20.298], [8.583, 1.624, 17.222], [2.827, 10.644, 15.07], [9.988, 7.22, 14.924], [6.345, 10.906, 20.099]]}, "run_times": ["melt and quench of 2 cells with the learned potential PET-MAD, 64 runs (174 atoms): 2,265 to 5,448 s each on 4 vCPUs (AMD EPYC, Intel Xeon).", "r²SCAN relaxation, 127 runs (174 atoms): 117 to 1,138 s each on 16 vCPUs (AMD EPYC, Intel Xeon).", "HSE06 single point, 4 runs (174 atoms): 547 to 857 s each on 16 vCPUs (AMD EPYC)."]}